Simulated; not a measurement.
{"formula": "GaBO3", "space_group": "R-3c", "property": "band gap under pressure", "method": {"name": "r²SCAN, from cells of slightly less and more volume with the shape and atoms relaxed, at 0 K", "program": "dft", "known_error": "In our tests of r²SCAN on nine mostly stiff crystals without moments, the gap's dE/d ln V was on average 1.0 eV from the measured one and its dE/dP 7 meV per GPa, though a soft crystal's error per GPa can be many times that."}, "notes": ["The remaining notes are on the crystal's structure and ground state.", "The gap in r²SCAN is typically 20 to 30% too narrow, by our tests."], "values": {"gap_slope_with_pressure_meV_per_GPa": 63.0, "gap_slope_with_log_volume_eV": -13.2, "least_direct_gap_slope_with_log_volume_eV": -13.2, "hydrostatic_bulk_modulus_GPa": 209}, "structure": {"cell": {"a": 4.572, "c": 14.198}, "sites": [["Ga", "6b", 0, 0, 0], ["B", "6a", 0, 0, 0.25], ["O", "18e", 0.301, 0, 0.25]], "relaxed_in": "r²SCAN", "starting_structure": "a measured one from the Crystallography Open Database"}, "ground_state": {"method": "r²SCAN", "program": "dft", "energy_above_hull_meV_per_atom": 0, "band_gap_eV": 5.03, "magnetic_order": "none"}, "notes_on_the_results": {"notes": ["With 2% less and more volume (steps of 0.02 in ln V), and the shape and atoms relaxed, the pressure changes by +4.36 and −3.98 GPa, which is a bulk modulus of 209 GPa. Each 1% of volume changes a by 0.24% and c by 0.51%.", "The r²SCAN gap changes by +265 meV when squeezed and by −261 meV when stretched, so dE/d ln V is −13.15 eV and dE/dP is 63.0 meV per GPa.", "The gap stays direct, so the least direct gap has nearly the same slope."]}, "run_times": {"this_property": ["r²SCAN relaxation in a fixed cell, 5 runs (10 atoms, 448 k-points): from 4 s (1 step) to 6 s (3 steps) on 16 vCPUs (AMD EPYC), summing to 25 s.", "r²SCAN single point with band energies, 3 runs (10 atoms, 100 k-points): from 5 s (bands at 28 k-points) to 6 s (bands at 48 k-points) on 4 vCPUs (AMD EPYC), summing to 16 s.", "Together these used 7.7 vCPU-minutes."]}}